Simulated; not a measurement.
{"formula": "YVO4", "space_group": "I4_1/amd", "property": "lattice thermal conductivity", "of": {"temperature_K": 600}, "method": {"name": "the phonons' Boltzmann equation with three-phonon, four-phonon and isotope scattering, and wave-like tunnelling between branches, on forces from r²SCAN", "program": "The DFT code, phono3py 4.13 and FourPhonon 1.3, with our own scripts for the force constants", "known_error": "In our test of r²SCAN near 300 K on 7 crystals with such strongly damped phonons, it was typically a factor of 1.4 from the measured value, and mostly too low."}, "notes": ["The conductivity is a mean over directions, for the perfect lattice as it is at 0 K, whether or not that survives to this temperature.", "The force constants were fitted to the forces in 76 randomly displaced supercells, with Born charges found by perturbation theory with r²SCAN.", "The strongest bonds set the cubic forces' share, which says little of a loosely held atom.", "The carriers' medians are weighted by the heat that each mode carries, and that of the free path needn't be the product of the other two. These medians follow whichever modes still carry the heat, so more scattering can raise them.", "Branches are counted from the lowest at each wavevector.", "The phonons' mesh has 686 wavevectors, and a listed mode's share of the heat is that of all its equivalent wavevectors together. The modes nearest Γ also stand for the longer waves that the mesh misses, so their shares, and those of the lowest frequencies, depend on the mesh.", "Tunnelling between branches is in the conductivity, and is left out of the shares of the heat and of the medians. Tunnelling isn't calculated again for any figure in grains, with one isotope or without four-phonon scattering.", "The grains' walls are taken to scatter every phonon.", "Wavevectors q are in the reciprocal axes of the conventional cell.", "The remaining notes are on the crystal's structure and ground state.", "In our tests on thirteen oxides of pentavalent V, the gap in r²SCAN was from 13% narrower than the measured one to 30% wider, and more often wider."], "caution": "Some of these results are doubtful; see the notes after them.", "values": {"conductivity_W_per_m_K": 4.6, "conductivity_by_axis_W_per_m_K": {"a": 4.0, "b": 4.0, "c": 5.7}, "isotopically_pure_conductivity_W_per_m_K": 4.6, "conductivity_in_100_nm_grains_W_per_m_K": 3.9, "lattice_thermal_diffusivity_mm2_per_s": 1.6, "isochoric_heat_capacity_MJ_per_m3_K": 2.83, "heat_carriers": {"median_free_path_nm": 10, "median_speed_km_per_s": 3.4, "median_lifetime_ps": 2.6, "percent_of_heat_capacity_that_carries_half_the_heat": 1.8}, "frequency_below_which_heat_is_carried_cm-1": {"50%": 82, "90%": 277}, "percent_of_heat_by_frequency_cm-1": {"0 to 50": 19, "50 to 100": 41, "100 to 150": 16, "150 to 200": 11, "200 to 250": 2, "250 to 300": 2, "300 to 350": 3, "350 to 400": 2, "over 400": 5}, "percent_of_heat_by_branch": {"1": 32, "2": 23, "3": 12, "4": 4, "5": 2, "6": 2, "7 to 36": 24}, "modes_that_carry_the_most_heat": [{"branch": 1, "at": "q = (1/7, 0, 0)", "equivalent_wavevectors": 4, "frequency_cm-1": 14, "speed_km_per_s": 2.0, "lifetime_ps": 130, "percent_of_heat": 3.3}, {"branch": 3, "at": "q = (1/7, 0, 0)", "equivalent_wavevectors": 4, "frequency_cm-1": 50, "speed_km_per_s": 7.3, "lifetime_ps": 8.8, "percent_of_heat": 3.0}, {"branch": 3, "at": "q = (1/7, 0, 1/7)", "equivalent_wavevectors": 8, "frequency_cm-1": 76, "speed_km_per_s": 7.5, "lifetime_ps": 4.0, "percent_of_heat": 2.8}, {"branch": 1, "at": "q = (1/7, 0, 1/7)", "equivalent_wavevectors": 8, "frequency_cm-1": 29, "speed_km_per_s": 3.1, "lifetime_ps": 22, "percent_of_heat": 2.7}, {"branch": 2, "at": "q = (1/7, 0, 0)", "equivalent_wavevectors": 4, "frequency_cm-1": 23, "speed_km_per_s": 3.3, "lifetime_ps": 29, "percent_of_heat": 2.1}, {"branch": 2, "at": "q = (2/7, 1/7, 0)", "equivalent_wavevectors": 8, "frequency_cm-1": 54, "speed_km_per_s": 5.8, "lifetime_ps": 6.6, "percent_of_heat": 2.1}, {"branch": 2, "at": "q = (1/7, 0, 1/7)", "equivalent_wavevectors": 8, "frequency_cm-1": 47, "speed_km_per_s": 4.7, "lifetime_ps": 7.2, "percent_of_heat": 1.9}, {"branch": 1, "at": "q = (2/7, 1/7, 1/7)", "equivalent_wavevectors": 16, "frequency_cm-1": 56, "speed_km_per_s": 4.4, "lifetime_ps": 5.0, "percent_of_heat": 1.7}], "heat_capacity_weighted_anharmonic_linewidth_percent_of_frequency": 4.1, "cubic_forces_at_classical_thermal_displacements_percent_of_harmonic": 19, "four_phonon_percent_of_heat_carrying_phonons_scattering": 15, "tunnelling_percent_of_conductivity": 13}, "structure": {"origin_choice": 2, "cell": {"a": 7.129, "c": 6.284}, "sites": [["Y", "4a", 0, 0.75, 0.125], ["V", "4b", 0, 0.25, 0.375], ["O", "16h", 0, 0.066, 0.2014]], "relaxed_in": "r²SCAN", "starting_structure": "a measured one from the Crystallography Open Database"}, "measured": ["The measured thermal conductivity of the lattice is 12.1 W/(m K), along c, at room temperature, by a quasi-one-dimensional flash method, on a single crystal (Sato and Taira, Conference on Lasers and Electro-Optics, 2006).", "The measured thermal conductivity of the lattice is 8.9 W/(m K), in the basal plane, at room temperature, by a quasi-one-dimensional flash method, on a single crystal (Sato and Taira, Conference on Lasers and Electro-Optics, 2006).", "Defects scatter too, so a real sample's value tends to lie below a perfect crystal's."], "ground_state": {"method": "r²SCAN", "program": "dft", "energy_above_hull_meV_per_atom": 0, "magnetic_order": "none"}, "notes_on_the_results": {"notes": ["The conductivity would be 22% higher without four-phonon scattering, and 1% higher in the relaxation-time approximation.", "Our own correction for the longest sound waves, which phono3py's mesh samples poorly, gives 9% of the conductivity.", "At 600 K its phonons are strongly damped. Heat then also shifts their frequencies, which is left out, and can change the value by a third or more.", "A separate calculation of its harmonic spectrum, by frozen waves, found no imaginary mode at its own wavevectors.", "The remaining notes are on the crystal's structure and ground state.", "Only estimates put some other structures of this formula higher, so one may still be lower. They rest on stored DFT results in the DFT code's r²SCAN and the DFT code's r²SCAN+rVV10, shifted by a fit to the scale of the DFT code's r²SCAN. Only the shift depends on structures that a learned potential relaxed."]}, "run_times": {"this_property": ["Drawing of randomly displaced supercells: 1 s on 4 vCPUs (AMD EPYC).", "r²SCAN single point, 66 runs: from 9 s (36 atoms, 4 k-points) to 74 s (48 atoms, 2×2×2 k-mesh) on 4 vCPUs, summing to 33 min.", "r²SCAN single point, 14 runs (60 atoms): from 11 s (2×2×2 k-mesh) to 29 s (9 k-points) on 16 vCPUs, summing to 5.4 min.", "r²SCAN DFPT permittivity and Born charges with their ground state (12 atoms, 4×4×4 k-mesh): 61 s on 4 vCPUs (AMD EPYC).", "phono3py and FourPhonon, phonon Boltzmann transport with three-phonon scattering and randomly sampled four-phonon processes, after a fit of force constants to given forces (12 atoms, 686 three-phonon q-points): 3.7 min on 16 vCPUs (AMD EPYC).", "Together these used 4.7 vCPU-hours."]}}